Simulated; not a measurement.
{"formula": "AuAmBr6", "space_group": "C2/m", "property": "orbital make-up of the electronic states", "method": {"name": "r²SCAN+rVV10, with Löwdin's projections of the states", "program": "our DFT code", "known_error": "In our tests on 61 crystals, our DFT code and VASP agreed within 0.05 eV on a centre and 1 point on a share nine times in ten, but another choice of orbitals often changes a share by 10 to 60% of itself, and typically moves a centre by 0.1 eV, or by 0.3 for an early metal's d and 0.7 for a metal's p."}, "notes": ["Our DFT code projects the states on free atoms' orbitals, made orthogonal by Löwdin's method, and our own script averages over energy, so counts and shares are approximate.", "A shell's centre is the mean energy of the middle 80% of its filled states, over all its element's atoms, and its marks are the means around their 10% and 90% points. Its count includes its share of the bonds, so a formally empty shell has one too.", "Energies are from the valence-band top, and states are counted down to −12 eV, or −17 for Am 6d and Br 4p. A shell may have gaps between its marks, so its centre is a mean and needn't be a level. Weight in a distant band can pull a mark far out, and the centre too.", "In reality the 5f states of Am are much changed by spin–orbit coupling and by correlation, which are left out, so their figures are only a rough guide.", "The shares of the highest filled and the lowest empty state are means over any states that are degenerate with them. Those within 0.3 eV can differ, since a flatter band nearby can outweigh that state.", "The rest of the states lies in shells that aren't named, such as most elements' outer s, or in no orbital, as between the atoms. Most metals' empty p shells aren't projected on, so their neighbours' counts and shares take in part of that weight.", "The d shell of Am is wide enough to take in part of the neighbours' states, so its weight in the filled states can be too high.", "These states are calculated without spin–orbit coupling, which would split Au 5d and Br 4p, and could mix or swap the make-up of the band edges.", "The remaining notes are on the crystal's structure and ground state.", "Nearly all the compounds of Am from which the hull is built are copies of like elements' compounds, so a missing competing phase is likelier than usual.", "A partly filled 5f shell has several states in r²SCAN, and a calculation can end in one that is up to 0.1 eV per atom above the lowest, with another gap and another ranking of the magnetic orders. In our tests against measurement, r²SCAN bound trivalent americium too weakly, by about 0.8 eV for each Am atom, and tetravalent by 0.4. So it can make americium divalent where it really isn't.", "The ground state's moments on americium are the spins alone, without the orbital moments that spin–orbit coupling brings. In trivalent americium, the usual kind, the orbital moment cancels the spin, so americium may really have no moment.", "r²SCAN puts the filled 5f levels of americium too high and the empty ones too low, so the real gap may be much wider than r²SCAN's, as it was by 1.5 to 2 eV in our tests of three dioxides.", "The ground state's two gaps alone don't show whether spin–orbit coupling has inverted the bands.", "With spin–orbit coupling a gap in r²SCAN+rVV10 is usually too narrow, unless the bands are inverted, so it needn't be nearer the real one than the gap without.", "r²SCAN+rVV10 can choose the wrong magnetic order, or give one to a crystal that really has none."], "caution": "The crystal's structure or ground state is in some doubt; see the notes after the results.", "values": {"filled_shells": {"Au 5d": {"electrons_per_atom": 9.2, "centre_eV": -4.44, "lower_mark_eV": -6.0, "upper_mark_eV": -2.0}, "Am 6d": {"electrons_per_atom": 1.9, "centre_eV": null, "lower_mark_eV": null, "upper_mark_eV": -1.4}, "Am 5f": {"electrons_per_atom": 6.3, "centre_eV": -0.73, "lower_mark_eV": -1.8, "upper_mark_eV": -0.2}, "Br 4p": {"electrons_per_atom": 5.2, "centre_eV": -2.25, "lower_mark_eV": -4.6, "upper_mark_eV": -0.9}}, "shares_within_0.3_eV_of_the_valence_band_top_percent": {"Am 5f": 64, "Br 4p": 34, "Au 5d": 2, "the rest": 1}, "shares_within_0.3_eV_of_the_conduction_band_bottom_percent": {"Br 4p": 53, "Am 5f": 27, "Au 5d": 17, "the rest": 2}, "shares_of_the_highest_filled_state_percent": {"Am 5f": 56, "Br 4p": 40, "Au 5d": 3, "the rest": 1}, "shares_of_the_lowest_empty_state_percent": {"Br 4p": 60, "Au 5d": 25, "Am 5f": 11, "the rest": 4}}, "structure": {"cell": {"a": 7.167, "b": 10.725, "c": 7.243, "beta": 113}, "sites": [["Au", "2a", 0, 0, 0], ["Am", "2d", 0, 0.5, 0.5], ["Br", "4i", 0.2729, 0, 0.7273], ["Br", "8j", 0.2029, 0.1711, 0.2192]], "relaxed_in": "r²SCAN+rVV10", "starting_structure": "a guess, made by putting other elements into a known structure and scaling its cell"}, "ground_state": {"method": "r²SCAN+rVV10", "program": "our DFT code", "energy_above_hull_meV_per_atom": 78, "magnetic_order": "antiferromagnetic"}, "notes_on_the_results": {"notes": ["Part of Am 6d lies far down, among the s bands, which pull its lower mark down to −14.9 eV, and can pull its centre too, which comes out at −5.08 eV, so neither is given as a value.", "The remaining notes are on the crystal's structure and ground state.", "The crystal's relaxation moved far from the starting structure."]}, "run_times": {"this_property": ["Our DFT code, r²SCAN+rVV10 single point with density of states (16 atoms, 96 k-points, 17×17×17 k-mesh for the density of states, spin-polarised): 15 min on 16 vCPUs (Intel Xeon)."]}}